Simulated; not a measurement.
{"material": "amorphous SiO₂/largely crystalline HfO₂ with an oxide layer of 50% Al and 50% Ca, at 3.6×10¹⁴ cations/cm²", "family": "thinner and thicker dipole layers between amorphous silica and largely crystalline hafnia", "design": {"dopant": "Al", "codopant": "Ca", "share": 50, "cations": 4}, "added_cations_1e14_per_cm2": {"Al": 1.81, "Ca": 1.81}, "method": "Learned potentials made this structure. NEP89 quenched the two films, and PET-MAD relaxed them, and then, with every mass set to 25 u, melted the middle of the stack at 5000 K, held it at 3200 K for 4.5 ps, cooled it to 1400 K in 9 ps and then to 100 K, and relaxed it. r²SCAN at 500 eV (PAW, Γ point, dipole correction) then relaxed it for up to 12 steps, towards 0.12 eV/Å. Atoms tagged 0 stayed where the potentials put them, and those tagged 2 moved as one body. The undoped stacks' and crystalline oxides' values were calculated beforehand in the DFT code, with the same PAW files. A threshold shift is the vacuum step of a blank, which is the same stack with a layer of HfO₂, less this stack's. The blank's layer has as many cations as this one. What HSE06 adds to the blank is taken from a blank with eight. No cell was tested for whether bonds still join the silica to the hafnia.", "check_against_measurements": "At this dose the method failed its check. With La, Al and Y, mean shifts from the blank were 0.165 V off, where predicting no shift gives 0.166, though the three came out in the measured order. From the stack with no layer, which wasn't the check's zero, they were 0.05 V off. The measured values were interpolated or scaled from other doses, and the other elements and quantities are unchecked at this one. Measured with Al alone, in other stacks: +40 mV for each 10¹⁴/cm² (Suarez-Segovia et al., IEEE Electron Device Letters), and +0.12 V for 0.56 nm of its oxide (Zheng et al., IEEE Transactions on Electron Devices, 2022). No measured shift was compared for Ca.", "limits": "There is no silicon channel, gate metal or fixed charge, and the layer was put at the interface by hand. The potentials have no explicit long-range electrostatics. PET-MAD's energies favour large dipoles more than r²SCAN's do, so it probably exaggerates differences between layers. The slab's free faces can set its gap. The melt's height is fixed by an assumed volume for each oxide, which the added thickness mostly repeats.", "note": "This is one small glass. Its step scatters from glass to glass by 0.6 to 1.2 V, depending on the layer, so only the mean of many is a prediction. A state's shares are as the DFT code divides it among the atoms, and another division would give other shares.", "zero_of_the_shifts": "The blank only adds HfO₂ to HfO₂, which should shift nothing, yet its vacuum step lies 0.21 ± 0.05 V from that of the stack with no layer, for an unknown cause. So the zero of these shifts is unsure by about that much, and those from the blank were mostly more negative than the measured ones.", "threshold_shift_of_all_cells_V": {"mean": -0.305, "standard_error": 0.076, "cells": 128, "mean_from_the_stack_with_no_layer": -0.091}, "r2SCAN": {"vacuum_step_hafnia_less_silica_eV": -1.985, "slab_gap_eV": 3.436, "highest_filled_state_shares": {"O": 0.93, "Si": 0.07, "Hf": 0.0, "Ca": 0.0, "Al": 0.0}, "lowest_empty_state_shares": {"O": 0.39, "Si": 0.0, "Hf": 0.6, "Ca": 0.0, "Al": 0.0}, "threshold_shift_V": 0.091, "largest_force_left_eV_per_angstrom": 0.119, "dopants": {"Al": {"effective_coordination_number": 3.84, "oxygen_bond_angstrom": 1.77, "share_of_its_oxygens_on_Si": 0.57, "share_of_its_oxygens_on_Hf": 0.57}, "Ca": {"effective_coordination_number": 5.2, "oxygen_bond_angstrom": 2.376, "share_of_its_oxygens_on_Si": 0.45, "share_of_its_oxygens_on_Hf": 0.82}}, "Si_O_Si_bridges": 39, "oxygens_on_one_Si": 17, "O_O_bonds": 0}, "structure_from_the_learned_potentials": {"cell_angstrom": [10.5, 10.5, 28.0], "elements": "O O O Si O Si O Si O O O Si Si O Si O Si O O Si O O O Si Si O O O Si Si O Si O Si O Si O Si O Si O O Si O Si O O O O Si O O O O O O O O O O Si O Si O Si O O O O O Si O O O O O Hf O Hf Hf Hf Hf O O O O Hf O O Hf O O Hf O O Hf O O Hf O O O Hf O O O O Hf O Hf Hf O O O Hf O Hf O Hf O Hf O O Hf O O O O O O O O O O Hf Hf O Hf O Hf O O Hf O O O Ca O Al Al Ca O O", "tags": "000101100101110000010110110111000110101010011011010010101100001101010001111121112211212122222212221121112121221222111212111222212112112122122112111111111", "positions_angstrom": [[5.747, 2.725, 7.843], [1.735, 3.892, 5.874], [0.318, 4.396, 8.021], [6.392, 2.906, 9.338], [6.294, 5.914, 7.703], [4.343, 2.88, 11.729], [1.424, 5.168, 10.385], [0.259, 4.372, 6.393], [9.318, 0.576, 5.613], [8.718, 1.96, 12.354], [5.131, 6.697, 5.607], [4.378, 8.396, 11.653], [0.38, 4.378, 9.624], [1.474, 0.149, 12.822], [8.843, 1.992, 6.273], [10.344, 5.91, 5.99], [7.461, 5.685, 8.805], [9.013, 8.357, 6.252], [1.593, 8.544, 7.977], [9.075, 8.12, 13.594], [6.5, 4.325, 5.652], [5.843, 8.101, 11.013], [2.309, 8.777, 14.707], [5.953, 2.95, 6.254], [3.304, 8.864, 8.827], [1.36, 5.35, 18.249], [3.918, 0.04, 8.839], [9.796, 0.903, 10.209], [8.907, 2.132, 10.814], [7.063, 7.164, 11.529], [9.634, 3.344, 5.783], [9.035, 6.769, 6.454], [1.346, 0.962, 8.645], [2.147, 1.594, 13.16], [0.997, 5.567, 15.689], [6.416, 5.857, 6.074], [3.327, 8.51, 10.403], [2.049, 9.017, 6.494], [7.403, 1.864, 10.085], [10.226, 0.905, 8.676], [7.543, 6.434, 10.202], [4.352, 7.884, 7.946], [3.193, 3.701, 6.602], [9.761, 3.464, 10.308], [0.168, 2.824, 15.204], [0.735, 9.336, 5.637], [6.635, 6.065, 12.614], [1.11, 3.169, 16.558], [9.304, 1.963, 7.842], [1.786, 4.736, 16.826], [8.743, 6.346, 8.027], [9.842, 10.011, 7.949], [0.984, 2.568, 13.86], [4.4, 3.028, 5.689], [8.188, 8.127, 12.208], [3.531, 5.275, 7.083], [5.06, 3.064, 10.265], [2.839, 2.173, 11.803], [7.236, 1.981, 5.938], [2.794, 10.474, 6.602], [9.833, 9.723, 6.349], [7.792, 6.409, 5.499], [1.071, 9.539, 13.916], [3.902, 8.849, 16.76], [3.943, 6.858, 6.71], [0.122, 8.46, 13.209], [7.516, 4.09, 9.122], [9.014, 6.75, 14.411], [2.828, 7.73, 5.896], [3.059, 2.506, 7.724], [2.815, 0.906, 7.954], [4.601, 9.615, 12.701], [9.118, 8.064, 18.953], [10.47, 10.485, 17.834], [5.449, 10.217, 15.231], [8.535, 9.433, 14.405], [0.406, 5.709, 22.07], [5.568, 3.08, 18.821], [7.273, 1.895, 18.394], [1.841, 9.37, 16.854], [2.157, 8.373, 20.966], [7.405, 5.71, 22.07], [2.21, 2.814, 18.914], [9.634, 1.718, 15.848], [7.406, 6.962, 20.487], [7.279, 3.245, 16.853], [9.155, 8.373, 20.969], [5.991, 5.741, 17.821], [7.403, 4.238, 20.683], [5.652, 3.122, 20.973], [0.404, 9.488, 20.683], [9.154, 4.562, 22.498], [7.406, 0.457, 22.076], [7.403, 1.711, 20.495], [3.984, 7.244, 12.752], [0.405, 0.456, 22.077], [5.66, 9.81, 22.498], [2.155, 4.56, 22.5], [0.508, 1.798, 18.323], [7.666, 0.374, 17.181], [7.408, 9.491, 20.679], [5.81, 8.225, 18.761], [7.487, 7.006, 18.238], [9.185, 2.594, 18.798], [5.65, 1.754, 22.449], [3.194, 1.365, 14.348], [2.153, 7.002, 22.438], [0.231, 7.013, 18.324], [5.655, 7.005, 22.44], [3.904, 5.709, 22.069], [4.287, 8.647, 14.531], [3.902, 4.236, 20.68], [9.153, 9.808, 22.501], [9.156, 1.752, 22.449], [5.125, 1.78, 14.659], [5.0, 6.915, 15.122], [5.028, 5.594, 13.571], [2.152, 1.75, 22.451], [9.21, 9.789, 16.326], [5.652, 4.564, 22.495], [3.878, 1.684, 18.401], [5.472, 3.994, 14.846], [4.128, 4.327, 12.384], [2.153, 3.119, 20.975], [0.405, 6.961, 20.485], [3.905, 6.962, 20.485], [2.157, 9.807, 22.496], [7.127, 1.678, 14.588], [9.157, 7.003, 22.442], [7.544, 8.392, 16.776], [0.102, 8.181, 16.666], [0.405, 1.709, 20.493], [9.112, 5.991, 17.281], [1.942, 8.189, 18.59], [9.153, 3.122, 20.974], [5.366, 4.154, 16.848], [3.902, 1.71, 20.493], [5.658, 8.373, 20.966], [5.541, 0.498, 18.535], [3.907, 0.457, 22.076], [3.91, 9.489, 20.682], [2.378, 0.599, 17.687], [5.904, 9.571, 17.184], [0.405, 4.236, 20.683], [0.532, 10.235, 15.286], [3.404, 4.826, 16.813], [3.939, 6.889, 18.159], [9.448, 3.977, 15.051], [8.166, 2.694, 15.445], [9.727, 5.73, 15.594], [7.272, 0.389, 12.75], [4.554, 2.247, 16.603], [5.331, 1.964, 12.641]]}, "structure_after_r2SCAN": {"cell_angstrom": [10.5, 10.5, 28.0], "elements": "O O O Si O Si O Si O O O Si Si O Si O Si O O Si O O O Si Si O O O Si Si O Si O Si O Si O Si O Si O O Si O Si O O O O Si O O O O O O O O O O Si O Si O Si O O O O O Si O O O O O Hf O Hf Hf Hf Hf O O O O Hf O O Hf O O Hf O O Hf O O Hf O O O Hf O O O O Hf O Hf Hf O O O Hf O Hf O Hf O Hf O O Hf O O O O O O O O O O Hf Hf O Hf O Hf O O Hf O O O Ca O Al Al Ca O O", "tags": "000101100101110000010110110111000110101010011011010010101100001101010001111121112211212122222212221121112121221222111212111222212112112122122112111111111", "positions_angstrom": [[5.747, 2.725, 7.843], [1.735, 3.892, 5.874], [0.318, 4.396, 8.021], [6.356, 2.948, 9.339], [6.294, 5.914, 7.703], [4.188, 3.132, 11.608], [1.372, 5.253, 10.398], [0.259, 4.372, 6.393], [9.318, 0.576, 5.613], [8.689, 2.056, 12.348], [5.131, 6.697, 5.607], [4.229, 8.544, 11.576], [0.367, 4.428, 9.622], [1.246, 0.51, 12.682], [8.843, 1.992, 6.273], [10.344, 5.91, 5.99], [7.461, 5.685, 8.805], [9.013, 8.357, 6.252], [1.593, 8.544, 7.977], [8.856, 8.444, 13.453], [6.5, 4.325, 5.652], [5.65, 8.147, 10.897], [2.088, 9.16, 14.552], [5.953, 2.95, 6.254], [3.262, 8.869, 8.787], [1.133, 5.758, 18.11], [3.918, 0.04, 8.839], [9.749, 0.933, 10.198], [8.885, 2.181, 10.802], [6.921, 7.305, 11.442], [9.634, 3.344, 5.783], [9.035, 6.769, 6.454], [1.346, 0.962, 8.645], [1.934, 1.943, 13.033], [0.75, 5.953, 15.559], [6.416, 5.857, 6.074], [3.156, 8.575, 10.362], [2.049, 9.017, 6.494], [7.331, 1.904, 10.14], [10.226, 0.905, 8.676], [7.444, 6.472, 10.188], [4.352, 7.884, 7.946], [3.193, 3.701, 6.602], [9.753, 3.491, 10.287], [-0.062, 3.199, 15.051], [0.735, 9.336, 5.637], [6.493, 6.287, 12.612], [0.864, 3.564, 16.412], [9.304, 1.963, 7.842], [1.542, 5.12, 16.691], [8.743, 6.346, 8.027], [9.842, 10.011, 7.949], [0.791, 2.945, 13.73], [4.4, 3.028, 5.689], [7.989, 8.371, 12.06], [3.531, 5.275, 7.083], [4.991, 3.202, 10.183], [2.658, 2.491, 11.681], [7.236, 1.981, 5.938], [2.794, 10.474, 6.602], [9.833, 9.723, 6.349], [7.792, 6.409, 5.499], [0.836, 9.898, 13.768], [3.645, 9.194, 16.618], [3.943, 6.858, 6.71], [-0.101, 8.8, 13.073], [7.516, 4.09, 9.122], [8.778, 7.098, 14.296], [2.828, 7.73, 5.896], [3.059, 2.506, 7.724], [2.815, 0.906, 7.954], [4.518, 9.795, 12.575], [8.846, 8.456, 18.802], [10.229, 10.85, 17.68], [5.205, 10.542, 15.109], [8.291, 9.75, 14.259], [0.121, 6.107, 21.922], [5.291, 3.472, 18.671], [6.999, 2.273, 18.248], [1.584, 9.758, 16.703], [1.872, 8.772, 20.817], [7.12, 6.108, 21.922], [1.92, 3.2, 18.763], [9.417, 2.101, 15.74], [7.121, 7.36, 20.338], [7.033, 3.606, 16.705], [8.87, 8.771, 20.82], [5.74, 6.105, 17.72], [7.118, 4.636, 20.534], [5.367, 3.52, 20.824], [0.119, 9.886, 20.534], [8.869, 4.96, 22.349], [7.122, 0.856, 21.928], [7.118, 2.11, 20.346], [3.745, 7.475, 12.717], [0.12, 0.855, 21.928], [5.375, 10.208, 22.349], [1.87, 4.958, 22.351], [0.221, 2.179, 18.153], [7.418, 0.739, 17.068], [7.123, 9.889, 20.53], [5.543, 8.602, 18.622], [7.221, 7.382, 18.098], [8.91, 2.977, 18.652], [5.365, 2.152, 22.3], [2.97, 1.699, 14.227], [1.868, 7.4, 22.289], [-0.034, 7.407, 18.187], [5.37, 7.403, 22.292], [3.619, 6.108, 21.92], [4.071, 8.921, 14.438], [3.617, 4.635, 20.532], [8.868, 10.207, 22.352], [8.872, 2.15, 22.3], [4.903, 2.09, 14.576], [4.806, 7.203, 15.056], [4.828, 5.866, 13.473], [1.868, 2.148, 22.302], [8.949, 10.141, 16.184], [5.368, 4.962, 22.346], [3.591, 2.075, 18.257], [5.258, 4.295, 14.729], [4.034, 4.612, 12.198], [1.868, 3.518, 20.826], [0.12, 7.359, 20.336], [3.62, 7.36, 20.336], [1.873, 10.206, 22.347], [6.91, 1.995, 14.479], [8.872, 7.401, 22.294], [7.276, 8.76, 16.637], [-0.157, 8.552, 16.518], [0.12, 2.108, 20.344], [8.862, 6.356, 17.156], [1.667, 8.589, 18.449], [8.868, 3.52, 20.825], [5.124, 4.534, 16.717], [3.617, 2.109, 20.344], [5.373, 8.772, 20.817], [5.257, 0.886, 18.392], [3.622, 0.855, 21.927], [3.625, 9.888, 20.533], [2.119, 0.993, 17.514], [5.65, 9.95, 17.065], [0.12, 4.635, 20.534], [0.273, 10.594, 15.13], [3.158, 5.191, 16.668], [3.671, 7.259, 18.023], [9.205, 4.34, 14.901], [7.934, 3.046, 15.305], [9.485, 6.085, 15.472], [7.016, 0.676, 12.644], [4.295, 2.631, 16.476], [5.118, 2.204, 12.566]]}, "run_times": ["melt and quench of 2 cells with the learned potential PET-MAD, 64 runs (153 atoms): 3,004 to 7,152 s each on 4 vCPUs (AMD EPYC).", "r²SCAN relaxation, 128 runs (153 atoms): 80 to 699 s each on 16 vCPUs (AMD EPYC, Intel Xeon).", "HSE06 single point, 4 runs (153 atoms): 375 to 753 s each on 16 vCPUs (AMD EPYC, Intel Xeon)."]}